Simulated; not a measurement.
{"formula": "Eu2SiO3Cl2", "space_group": "I4/m", "property": "Bader charges", "method": {"name": "r²SCAN, with Bader's analysis of the density", "program": "our DFT code", "known_error": "In our tests on over 100 crystals, our DFT code's and VASP's mean charges of an element differed by 0.01 e in the median, and by about 0.3 e at most, in perchlorates, where our DFT code's match a calculation with all the electrons."}, "notes": ["Sites are numbered by element in the order of the structure's list, and are given only where an element's atoms differ by 0.05 e or more.", "A Bader charge is not an oxidation state: in a salt it's usually smaller, and in an alloy it also counts how the atoms share the space.", "Our own script averages the atoms' charges, and gives any maximum of the density on a bond between two like atoms of a non-metal or metalloid to those atoms.", "The remaining notes are on the crystal's structure and ground state.", "r²SCAN can make the volume of a compound of divalent Eu 5% too small.", "r²SCAN puts europium's filled 4f states too high, so the real gap may be much wider than r²SCAN's.", "r²SCAN can choose the wrong magnetic order, or give one to a crystal that really has none."], "structure": {"cell": {"a": 11.147, "c": 9.49}, "sites": [["Eu", "16i", 0.082, 0.2503, 0.2274], ["Si", "8h", 0.3171, 0.4042, 0], ["O", "8h", 0.3357, 0.5512, 0], ["O", "16i", 0.1282, 0.7542, 0.353], ["Cl", "4d", 0, 0.5, 0.25], ["Cl", "4e", 0, 0, 0.204], ["Cl", "8h", 0.1012, 0.7491, 0]], "relaxed_in": "r²SCAN", "starting_structure": "a measured one from the Crystallography Open Database"}, "values": {"mean_charges_e": {"Eu": 1.62, "Si": 3.32, "O": -1.64, "Cl": -0.81}, "charges_of_unlike_sites_e": {"O1": -1.7, "O2": -1.62}, "mean_basin_volumes_Å3": {"Eu": 19.2, "Si": 2.8, "O": 15.3, "Cl": 29.9}}, "ground_state": {"method": "r²SCAN", "program": "our DFT code", "energy_above_hull_meV_per_atom": 0, "magnetic_order": "ferromagnetic"}, "run_times": {"this_property": ["Our DFT code, r²SCAN single point with Bader charges (32 atoms, 4×4×4 k-mesh, spin-polarised): 77 s on 16 vCPUs (AMD EPYC)."]}}